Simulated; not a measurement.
{"formula": "YPdSb", "space_group": "F-43m", "property": "piezoelectric response", "method": {"name": "r²SCAN, from the Berry phases and stresses of strained cells, the Born charges and the vibrations at Γ, at 0 K", "program": "dft", "known_error": "In our tests of r²SCAN on three crystals like wurtzite, d₃₃ was 2 to 20% from the measured one, and a soft crystal's coefficients, or those whose electrons' and atoms' parts largely cancel, can be much further off."}, "notes": ["The coefficients are the independent ones of one domain, in Voigt's notation, with x along a and y in the plane of a and b. e is for a held strain, and d for a free crystal. Both change sign in the inverted crystal.", "The values leave out spin–orbit coupling."], "caution": "The crystal's structure or ground state is in some doubt; see the notes after the results.", "structure": {"cell": {"a": 6.575}, "sites": [["Y", "4a", 0, 0, 0], ["Pd", "4c", 0.25, 0.25, 0.25], ["Sb", "4b", 0.5, 0.5, 0.5]], "relaxed_in": "r²SCAN", "starting_structure": "a calculated one from the Materials Project"}, "values": {"largest_longitudinal_e_C_per_m2": 0.38, "largest_longitudinal_d_pC_per_N": 3.8, "largest_shear_d_pC_per_N": 6.6, "size_of_hydrostatic_d_pC_per_N": 0.0, "largest_longitudinal_g_mV_m_per_N": 23.6, "largest_thickness_coupling_k2_percent": 0.6, "largest_shear_thickness_coupling_k2_percent": 1.4, "largest_clamped_film_e31f_C_per_m2": 0.37, "largest_harvesting_figure_GPa": 0.83, "e_C_per_m2": {"e14": 0.33}, "d_pC_per_N": {"d14": 6.6}, "elastic_constants_GPa": {"C11": 154, "C12": 66.6, "C44": 50.4}}, "ground_state": {"method": "r²SCAN", "program": "dft", "energy_above_hull_meV_per_atom": 0, "magnetic_order": "none"}, "notes_on_the_results": {"notes": ["The longitudinal e is largest in size along [111], at +0.38 C/m². Of that, −0.07 comes from the electrons with the atoms held, and +0.45 from the atoms' shifts, to which the vibration at 174 cm⁻¹ (72% Y, 15% Pd and 13% Sb, by kinetic energy) gives +0.49.", "A plate's most nearly longitudinal thickness vibration has a coupling k² of up to 0.6%, with the plate's normal along [111]. Along it, the static permittivity with the cell held is 18.0, and the stiffness against stretching is 163 GPa. A shear thickness vibration's k² is up to 1.4%, with the normal along [110]. Its motion is along (x, y, z) = (0.00, 0.00, 1.00), with an e of 0.33 C/m² in size and a stiffness at zero field of 50.4 GPa. The static permittivity along that normal is 18.0.", "In a film that its substrate holds in the plane, the transverse coefficient e₃₁,f, which is the charge on its faces for a stretch in the plane, is up to 0.37 C/m² in size, with the film's normal along (x, y, z) = (0.46, 0.46, 0.76). With that normal, e₃₁,f is −0.37 C/m² for a stretch along (x, y, z) = (0.71, −0.71, 0.00), against −0.19 for one across that. Of the −0.37, +0.07 comes from the electrons with the atoms held, and −0.44 from the atoms' shifts, to which the vibration at 174 cm⁻¹ (72% Y, 15% Pd and 13% Sb, by kinetic energy) gives −0.47. The harvesting figure e₃₁,f²/ε is up to 0.83 GPa, with the normal along (x, y, z) = (0.46, 0.46, 0.76), where the film's relative permittivity is 18.1.", "In size, the largest longitudinal d is 3.8 pC/N, along [111]. The largest voltage coefficient g of a plate with electrodes on its faces, which is d over the free crystal's permittivity, both along its normal, is 23.6 mV m/N, along [111]. The largest shear coefficient of any cut is 6.6 pC/N in size, with the field along [001], and the shear in the plane normal to the field. The crystal isn't polar, so an equal pressure on all sides gives no polarisation.", "The remaining notes are on the crystal's structure and ground state.", "Without spin–orbit coupling, a narrow gap in r²SCAN of a compound of Sb, Te, Hg or Tl can be too wide as well as too narrow."]}, "run_times": {"this_property": ["r²SCAN DFPT Γ-point phonons, permittivity and Born charges with their ground state (3 atoms, 7×7×7 k-mesh, further k-points of its own for the field's response): 26 s on 4 vCPUs (AMD EPYC).", "r²SCAN single point with Berry-phase polarisation, 3 runs (3 atoms, 7×7×7 k-mesh): 8 to 14 s each on 4 vCPUs (AMD EPYC), summing to 35 s.", "Together these used 4.1 vCPU-minutes."]}}